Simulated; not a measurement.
{"formula": "Bi3In5S12", "space_group": "C2/m", "property": "point defect", "of": {"defect": "interstitial S"}, "method": {"name": "HSE06 supercell at one k-point, with the atoms held where r²SCAN left them after a search in PBEsol, and corrected for its size", "program": "VASP 6.6.1, with our DFT code for the band gap and the permittivities, and pydefect 0.10.1 for the correction"}, "notes": ["Charges from +6 to −2 were calculated, in a supercell of 120 atoms whose images lie 11.7 Å apart. There, at one mean-value k-point, away from Γ, VASP relaxed 31 defect structures with PBEsol, and then, with r²SCAN, the best at each charge that the defect held. A relaxation stops, often at its first step in the second functional, once it is predicted to gain under 4 meV more in the first or 8 meV in the second, and that gain is counted. One that runs out of steps may have up to 50 meV left. The size correction (after Kumagai and Oba) uses a static permittivity of 28 to 62 by axis.", "Each charge's spin was chosen at a k-point that splits degenerate levels, and in PBEsol unless another came close there, so a higher one may be the true one. Only its likeliest places were calculated, so a lower one may have been missed. Only the nearest neighbours are listed, so longer bonds may be left out.", "The remaining notes are on the crystal's structure and ground state.", "With spin–orbit coupling a gap in r²SCAN is usually too narrow, so it needn't be nearer the real one than the gap without."], "caution": "The crystal's structure or ground state is in some doubt; see the notes after the results.", "structure": {"cell": {"a": 33.423, "b": 3.892, "c": 14.464, "beta": 90.36}, "sites": [["Bi", "4i", 0.1344, 0, 0.4855], ["Bi", "4i", 0.3228, 0, 0.7699], ["Bi", "4i", 0.447, 0, 0.2902], ["In", "2a", 0, 0, 0], ["In", "2c", 0, 0, 0.5], ["In", "4i", 0.0698, 0, 0.22], ["In", "4i", 0.2179, 0, 0.9161], ["In", "4i", 0.3264, 0, 0.2799], ["In", "4i", 0.4022, 0, 0.0059], ["S", "4i", 0.0057, 0, 0.3187], ["S", "4i", 0.0621, 0, 0.9013], ["S", "4i", 0.1144, 0, 0.6816], ["S", "4i", 0.1251, 0, 0.1028], ["S", "4i", 0.193, 0, 0.3482], ["S", "4i", 0.2217, 0, 0.7372], ["S", "4i", 0.2277, 0, 0.0902], ["S", "4i", 0.3185, 0, 0.4591], ["S", "4i", 0.3376, 0, 0.1016], ["S", "4i", 0.397, 0, 0.6897], ["S", "4i", 0.4472, 0, 0.4729], ["S", "4i", 0.4661, 0, 0.8947]], "relaxed_in": "r²SCAN", "starting_structure": "a calculated one from the Materials Project"}, "values": {"host_band_gap_eV": 2.09, "stable_charges": null, "transition_levels": [{"charges": "+5/+4", "above_valence_band_eV": null, "below_conduction_band_eV": null}, {"charges": "+4/+2", "above_valence_band_eV": null, "below_conduction_band_eV": null}, {"charges": "+2/0", "above_valence_band_eV": null, "below_conduction_band_eV": null}, {"charges": "0/-2", "above_valence_band_eV": null, "below_conduction_band_eV": null}]}, "ground_state": {"method": "r²SCAN", "program": "our DFT code", "energy_above_hull_meV_per_atom": 10, "magnetic_order": "none"}, "notes_on_the_results": {"notes": ["VASP then ran HSE06 on nine of the defect's structures and on the perfect cell, with the atoms held. Those are the states that were stable in r²SCAN or might become so, and the hybrid hasn't tested any other charge. The valence-band top is the perfect cell's highest level, moved by r²SCAN's step from its k-point to the true top, and the gap of 2.1 eV is HSE06's by our DFT code. These values leave out spin–orbit coupling, which narrows the ground state's gap by 0.12 eV.", "As the Fermi level rises through the gap, the defect's charge seems to go from +5 to +4, then +2, then 0, then −2. (+5/+4) isn't settled, and came out 0.27 eV above the valence-band top and 1.82 eV below the conduction-band bottom. (+4/+2) isn't settled, and came out 0.80 eV above the valence-band top and 1.29 eV below the conduction-band bottom. It takes more than one electron at once (negative U), and there the charge +3 lies 0.27 eV higher. (+2/0) isn't settled, and came out 1.43 eV above the valence-band top and 0.66 eV below the conduction-band bottom. It takes more than one electron at once (negative U), and there the charge +1 lies 0.64 eV higher by a hydrogen-like estimate. (0/−2) isn't settled: at a charge of −1, its hole might trap itself in so polar a crystal, and no distortion that would trap it was calculated. Whatever that state's energy, the charges 0 and −2 cross 2.00 eV above the valence-band top and 0.08 eV below the conduction-band bottom. The charge of 0 may not be stable at all, since the state at a charge of −1 may lie lower.", "Counting from the valence-band top, the study from r²SCAN's energies, in the same gap, has (+6/+5) at 0.10 eV; (+5/+4) at 0.38 eV; (+4/+2) at 0.74 eV; (+2/0) at 1.39 eV; (0/−2) unsettled at 2.08 eV. Not all of that study's levels are settled.", "At a charge of −2, it has 3 In at 2.46 to 2.50 Å and 3 S at 2.87 Å, and one S atom has moved 0.8 Å away from it. At a charge of 0, it has 1 S at 2.02 Å and 1 In at 2.44 Å. At a charge of +2, it has 2 S at 2.04 to 2.08 Å. At a charge of +4, it has 2 S at 2.01 to 2.22 Å, and one S atom has moved 1.9 Å off its site. At a charge of +5, with one unpaired electron and 74% of the atoms' spin on four S, it has 2 S at 1.98 to 2.15 Å, and one S atom has moved 1.8 Å off its site.", "That near the valence-band top, and at so high a charge, (+5/+4) may not lie in the gap at all, given the error of the correction for the cell's size. At a charge of +5 the correction for the cell's size is 0.9 eV. It takes the charge as a point, and hasn't been tested here at so high a charge, so what rests on that state is less sure than usual.", "The remaining notes are on the crystal's structure and ground state.", "The ground state's band edges weren't searched for again with spin–orbit coupling, so its gap with that may be too wide.", "Spin–orbit coupling narrows the gap in r²SCAN little, if at all. In our tests on such compounds of Pb, Bi or Po, that gap was typically 20 to 30% narrower than HSE06's, which may itself be too wide."], "on_the_method": {"known_error": "This sort of defect wasn't checked systematically, but donors' levels deeper than 0.1 eV were 0.3 eV from measured ones on average, and anion vacancies' 0.5 eV."}}, "run_times": {"this_property": ["Our DFT code, r²SCAN single point (40 atoms, 20 k-points): 7 s on 16 vCPUs (AMD EPYC).", "Our DFT code, HSE06 single point with band energies (40 atoms, 10 k-points, bands at 4 k-points): 4.7 min on 32 vCPUs (AMD EPYC).", "Our DFT code, r²SCAN single point with band energies (40 atoms, 40 k-points, bands at 4 k-points): 12 s on 16 vCPUs (AMD EPYC).", "Our DFT code, r²SCAN DFPT Γ-point phonons, permittivity and Born charges with their ground state (40 atoms, 40 k-points, further k-points of its own for the field's response): 10 min on 16 vCPUs (AMD EPYC).", "Our DFT code, r²SCAN DFPT Γ-point phonons with their ground state (40 atoms, 96 k-points): 39 min on 16 vCPUs (AMD EPYC).", "pydefect, finite-size charge corrections, 46 runs: 2 to 5 s each on 4 vCPUs, summing to 2.0 min.", "Its runs, timed or not, include those on the perfect crystal, and the semilocal search for the defect's structures."]}}